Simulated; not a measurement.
{"formula": "BaNiBiAs", "space_group": "P4/nmm", "property": "plasma frequency and Fermi velocity", "method": {"name": "r²SCAN+rVV10", "program": "The DFT code and BoltzTraP2 26.3.1", "known_error": "In our tests on 28 metals, its plasma frequencies missed the measured ones by 13% in the median and were mostly too high, most of all in the magnets Fe and FeSn, at 1.7 and 2.6 times the measured."}, "notes": ["The sums over the Fermi surface are at 300 K, without spin–orbit coupling. The plasma frequency is Drude's, unscreened. All electrons are taken to have one mean free path λ, which isn't calculated. Correlations that make electrons heavier are left out."], "caution": "Some of these results are doubtful; see the notes after them.", "structure": {"origin_choice": 2, "cell": {"a": 4.344, "c": 11.298}, "sites": [["Ba", "2c", 0.25, 0.25, 0.2321], ["Ni", "2a", 0.75, 0.25, 0], ["Bi", "2b", 0.75, 0.25, 0.5], ["As", "2c", 0.25, 0.25, 0.9093]], "relaxed_in": "r²SCAN+rVV10", "starting_structure": "a calculated one from the Alexandria database"}, "values": {"plasma_frequency_eV": 4.62, "rms_fermi_velocity_1e5_m_per_s": 5.22, "resistivity_times_mean_free_path_1e-16_ohm_m2": 14.5, "lowest_plasma_frequency_eV": 1.11, "highest_plasma_frequency_eV": 5.61, "resistivity_times_mean_free_path_along_best_axis_1e-16_ohm_m2": 10.1, "resistivity_times_mean_free_path_along_worst_axis_1e-16_ohm_m2": 114}, "ground_state": {"method": "r²SCAN+rVV10", "program": "dft", "energy_above_hull_meV_per_atom": 83, "magnetic_order": "none"}, "notes_on_the_results": {"notes": ["The plasma frequency is 5.61 eV in the ab plane and 1.11 along c, with a root mean square of 4.62. On their own k-mesh, these sums have 0.80 states per eV and atom at the Fermi level.", "The resistivity times λ is 10.1 × 10⁻¹⁶ Ω m² in the ab plane and 114 along c, with a harmonic mean of 14.5.", "These figures aren't quite converged: between the two densest k-meshes that were used, the lowest, the middle and the highest plasma frequency differ by 0.03, 0.17 and 0.17 eV, and their root mean square by 3%.", "A check of the slopes at some points suggests that the interpolation makes the plasma frequency about 4% too low."]}, "run_times": {"this_property": ["r²SCAN+rVV10 single point with band energies (8 atoms, 200 k-points, bands at 45 k-points): 18 s on 4 vCPUs (AMD EPYC).", "r²SCAN+rVV10 single point with band energies, 20 runs (8 atoms, 200 k-points): from 13 s (bands at 105 k-points) to 52 s (bands at 1,621 k-points) on 16 vCPUs (AMD EPYC), summing to 10 min.", "BoltzTraP2, band interpolation and Boltzmann transport, 5 runs (8 atoms): from 4 s (5 bands, 45 irreducible k-points) to 26 s (8 bands, 1,536 irreducible k-points) on 4 vCPUs (AMD EPYC), summing to 56 s.", "BoltzTraP2, band interpolation and Boltzmann transport, 2 runs (8 atoms, 8 bands): 92 s (4,125 irreducible k-points) and 17 min (11,352 irreducible k-points) on 32 vCPUs (AMD EPYC).", "Together these used 13 vCPU-hours."]}}